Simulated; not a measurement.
{"material": "Al₃Sc(111) on Ti-ended Ti₂SnC(0001) (211 MAX structure)", "family": "metal films on conducting carbides and nitrides", "design": {"metal": "Al3Sc(111)", "substrate": "Ti2SnC(0001):Ti"}, "interface": "Al₃Sc(111) on Ti-ended Ti₂SnC(0001) (211 MAX structure)", "metal_structure": "L1₂", "model": "A clean film on a clean face, at 0 K. It is strained to a common cell with at least six of its atoms to a layer, and never to a smaller one or a multiple of that, even where the two lattices match, so it usually meets the face at many different sites. The work of adhesion is the work to part them, or twice the metal's surface energy if that is less. The contact angle follows from it by the Young–Dupré equation.", "method": "r²SCAN+rVV10 with PAW at 450 eV, in the DFT code. The learned potential PET-MAD searched for the face's reconstruction and the film's placing, and DFT relaxed the lowest that it found, with the ceramic's lower half held and the film's outer layers rigid. There is no dipole correction. Each material's crystal and surface energy, and an insulator's band edges, were calculated once beforehand, and aren't among this design's timed runs.", "check_against_measurements": {"summary": "The work of adhesion was compared with published wetting, mostly read at second hand (Samsonov 1980, Xiao 1996, Nicholas 1998, Frage 2002, and others). Nearly all is of liquid drops, whose works were divided by 0.78, the median ratio of the liquids' measured tensions to the calculated surface energies. Only six pairs on these crystals were scored, too few for a verdict. Changes between Ag, Cu, Co and Ni on TiN were 0.89 J/m² off, against 1.68 for predicting none. The one change of substrate was 2.7 J/m² off, against a single doubtful angle for Co on ZrN, so the least change is supported only for a change of metal. On TiN and TiC, Ag, Cu, Co and Sn came out 0.5 to 1.2 J/m² too high. Pairs that reacted in the laboratory or were disputed were left out, though some are allowed here, such as Co on TiC. The angle was not scored, and the height is unchecked. Those six are all on the rock salt structure. Two that were found later, Cu on Mo₂C and Ag on Ti₂SnC, were missed by 0.1 and 0.2 J/m². The second was calculated to wet fully, so its value is just twice silver's surface energy. The other structures are unchecked, as are films of Sb, Bi and compounds.", "properties": {"work of adhesion": {"bar": "missed, with an error in a change of 1.30 J/m² where at most 0.45 was allowed, on 4 independent changes where 8 were needed", "least_change_taken_as_resolved": "1.5 J/m²"}}}, "warnings": ["This face's ending names its highest atoms, or an ionic crystal's highest cation, which needn't make up its whole outer plane.", "The film is perfectly ordered, and none of its elements is let gather at a face. Its contact angle is only formal."], "work_of_adhesion_J_per_m2": 3.0, "work_to_part_J_per_m2": 3.55, "work_to_part_before_sides_relax_J_per_m2": 3.72, "work_to_part_by_PET_MAD_J_per_m2": 3.29, "given_back_as_sides_relax_J_per_m2": {"film": 0.13, "ceramic": 0.05}, "contact_angle_degrees": 0, "metal_surface_energy_J_per_m2": 1.5, "ceramic_surface_energy_mean_of_both_faces_J_per_m2": 2.21, "first_layer_above_highest_ceramic_atom_angstrom": 2.44, "first_layer_to_nearest_ceramic_atom": {"Al–Ti": {"least_angstrom": 2.69, "mean_angstrom": 2.75, "film_atoms": 12, "film_atoms_near_the_least": 12, "near_means_within_angstrom": 0.35}, "Al–C": {"least_angstrom": 3.46, "mean_angstrom": 3.7, "film_atoms": 12, "film_atoms_near_the_least": 11, "near_means_within_angstrom": 0.35}, "Al–Sn": {"least_angstrom": 7.01, "mean_angstrom": 7.08, "film_atoms": 12, "film_atoms_near_the_least": 12, "near_means_within_angstrom": 0.35}, "Sc–Ti": {"least_angstrom": 2.75, "mean_angstrom": 2.97, "film_atoms": 4, "film_atoms_near_the_least": 4, "near_means_within_angstrom": 0.35}, "Sc–C": {"least_angstrom": 3.82, "mean_angstrom": 3.92, "film_atoms": 4, "film_atoms_near_the_least": 4, "near_means_within_angstrom": 0.35}, "Sc–Sn": {"least_angstrom": 7.23, "mean_angstrom": 7.3, "film_atoms": 4, "film_atoms_near_the_least": 4, "near_means_within_angstrom": 0.35}}, "in_the_top_angstrom_of_a_cell_of_the_bare_face": "1 Ti", "area_angstrom2": 112.1, "film_principal_strains": [-0.0138, -0.0138], "angle_as_laid_between_film_shortest_in_plane_bond_and_face_shortest_repeat_degrees": 13.9, "k_mesh": [3, 3, 1], "crystals": ["Ti₂SnC is indexed in P63/mmc, with a = 3.156 Å, c = 13.692 Å, as DFT relaxed it. It started from the Materials Project's entry mp-3871, which PET-MAD relaxed first.", "Al₃Sc is indexed in Pm-3m, with a = 4.079 Å, as DFT relaxed it. It started from the Materials Project's entry mp-2121, which PET-MAD relaxed first."], "structure_relaxed_by_PET_MAD": {"cell_angstrom": [[-3.156, 10.933, 0.0], [-7.89, -8.2, 0.0], [0.0, 0.0, 32.263]], "elements": ["Ti", "Ti", "Ti", "Ti", "Ti", "Ti", "Ti", "Ti", "Ti", "Ti", "Ti", "Ti", "Ti", "C", "C", "C", "C", "C", "C", "C", "C", "C", "C", "C", "C", "C", "Ti", "Ti", "Ti", "Ti", "Ti", "Ti", "Ti", "Ti", "Ti", "Ti", "Ti", "Ti", "Ti", "Sn", "Sn", "Sn", "Sn", "Sn", "Sn", "Sn", "Sn", "Sn", "Sn", "Sn", "Sn", "Sn", "Ti", "Ti", "Ti", "Ti", "Ti", "Ti", "Ti", "Ti", "Ti", "Ti", "Ti", "Ti", "Ti", "C", "C", "C", "C", "C", "C", "C", "C", "C", "C", "C", "C", "C", "Ti", "Ti", "Ti", "Ti", "Ti", "Ti", "Ti", "Ti", "Ti", "Ti", "Ti", "Ti", "Ti", "Sn", "Sn", "Sn", "Sn", "Sn", "Sn", "Sn", "Sn", "Sn", "Sn", "Sn", "Sn", "Sn", "Al", "Al", "Al", "Al", "Al", "Al", "Al", "Al", "Al", "Al", "Al", "Al", "Sc", "Sc", "Sc", "Sc", "Al", "Al", "Al", "Al", "Al", "Al", "Al", "Al", "Al", "Al", "Al", "Al", "Sc", "Sc", "Sc", "Sc", "Al", "Al", "Al", "Al", "Al", "Al", "Al", "Al", "Al", "Al", "Al", "Al", "Sc", "Sc", "Sc", "Sc", "Al", "Al", "Al", "Al", "Al", "Al", "Al", "Al", "Al", "Al", "Al", "Al", "Sc", "Sc", "Sc", "Sc"], "positions_angstrom": [[-9.461, -1.79, 17.117], [-7.848, 0.864, 17.169], [-6.301, 3.661, 17.063], [-4.791, 6.469, 17.165], [-7.938, -4.546, 17.12], [-6.328, -1.835, 17.119], [-4.661, 0.932, 17.169], [-3.133, 3.724, 17.155], [-9.509, 3.566, 17.178], [-4.835, -4.554, 17.167], [-3.188, -1.78, 17.088], [-1.568, 0.91, 17.088], [-3.18, 9.101, 17.098], [-9.455, 0.011, 16.006], [-7.884, 2.714, 16.042], [-6.351, 5.493, 16.042], [-4.765, 8.221, 15.976], [-7.905, -2.727, 15.992], [-6.284, 0.008, 16.023], [-4.715, 2.764, 16.03], [-3.184, 5.514, 16.023], [-6.346, -5.496, 16.033], [-4.763, -2.74, 16.009], [-3.152, 0.02, 15.968], [-1.597, 2.756, 16.003], [-11.052, 2.719, 15.978], [-7.881, -0.893, 14.892], [-6.296, 1.824, 14.92], [-4.745, 4.595, 14.917], [-3.166, 7.306, 14.895], [-6.329, -3.657, 14.895], [-4.744, -0.902, 14.893], [-3.166, 1.86, 14.898], [-1.604, 4.577, 14.888], [-7.918, 4.55, 14.926], [-6.352, 7.284, 14.905], [-1.585, -0.904, 14.866], [-7.899, -6.375, 14.897], [-9.444, 1.821, 14.908], [-9.469, -1.817, 12.552], [-7.881, 0.912, 12.555], [-6.315, 3.645, 12.564], [-4.743, 6.379, 12.555], [-7.899, -4.558, 12.552], [-6.314, -1.83, 12.552], [-4.736, 0.914, 12.554], [-3.166, 3.654, 12.553], [-9.467, 3.639, 12.556], [-4.744, -4.568, 12.556], [-3.165, -1.829, 12.547], [-1.582, 0.916, 12.546], [-3.15, 9.11, 12.547], [-7.89, -0.911, 10.214], [-6.312, 1.822, 10.214], [-4.734, 4.556, 10.214], [-3.156, 7.289, 10.214], [-6.312, -3.644, 10.214], [-4.734, -0.911, 10.214], [-3.156, 1.822, 10.214], [-1.578, 4.556, 10.214], [-7.89, 4.556, 10.214], [-6.312, 7.289, 10.214], [-1.578, -0.911, 10.214], [-7.89, -6.378, 10.214], [-9.468, 1.822, 10.214], [-9.469, -0.0, 9.098], [-7.891, 2.733, 9.098], [-6.312, 5.467, 9.098], [-4.734, 8.2, 9.098], [-7.891, -2.733, 9.098], [-6.312, -0.0, 9.098], [-4.734, 2.733, 9.098], [-3.156, 5.467, 9.098], [-6.312, -5.467, 9.098], [-4.734, -2.733, 9.098], [-3.156, -0.0, 9.098], [-1.578, 2.733, 9.098], [-0.0, 0.0, 9.098], [-9.468, -1.822, 7.999], [-7.89, 0.911, 7.999], [-6.312, 3.644, 7.999], [-4.734, 6.378, 7.999], [-7.89, -4.556, 7.999], [-6.312, -1.822, 7.999], [-4.734, 0.911, 7.999], [-3.156, 3.644, 7.999], [-9.468, 3.644, 7.999], [-4.734, -4.556, 7.999], [-3.156, -1.822, 7.999], [-1.578, 0.911, 7.999], [-3.156, 9.111, 7.999], [-7.885, -0.914, 5.5], [-6.307, 1.819, 5.5], [-4.729, 4.552, 5.5], [-3.151, 7.286, 5.5], [-6.307, -3.648, 5.5], [-4.729, -0.914, 5.5], [-3.151, 1.819, 5.5], [-1.573, 4.552, 5.5], [-7.885, 4.552, 5.5], [-6.307, 7.286, 5.5], [-1.573, -0.914, 5.5], [-7.885, -6.381, 5.5], [-9.463, 1.819, 5.5], [-16.874, 3.612, 19.599], [-12.686, 7.68, 19.465], [-14.852, -1.763, 19.686], [-11.228, 2.376, 19.447], [-14.798, 5.476, 19.638], [-10.836, 9.806, 19.457], [-13.012, 0.242, 19.461], [-9.138, 4.544, 19.644], [-13.937, 2.88, 19.435], [-9.892, 7.152, 19.474], [-12.212, -2.667, 19.639], [-8.587, 1.788, 19.628], [-14.345, -4.55, 19.808], [-10.36, -0.449, 19.734], [-15.855, 0.913, 19.733], [-11.963, 5.032, 19.732], [-8.038, 3.223, 22.045], [-11.949, -0.919, 22.002], [-9.604, 8.671, 21.987], [-13.548, 4.539, 22.011], [-13.886, -2.943, 22.044], [-9.994, 1.182, 22.007], [-15.515, 2.528, 21.994], [-11.537, 6.642, 21.991], [-13.14, -5.717, 22.037], [-9.17, -1.604, 21.997], [-14.67, -0.217, 22.022], [-10.751, 3.895, 21.998], [-8.765, 5.975, 22.053], [-12.74, 1.836, 22.012], [-7.262, 0.476, 22.028], [-11.135, -3.676, 22.042], [-12.74, -4.089, 24.408], [-8.794, 0.011, 24.408], [-14.318, 1.378, 24.408], [-10.372, 5.478, 24.408], [-14.712, -6.138, 24.408], [-10.767, -2.039, 24.408], [-16.29, -0.672, 24.408], [-12.345, 3.428, 24.408], [-15.501, -3.405, 24.408], [-11.556, 0.695, 24.408], [-17.079, 2.061, 24.408], [-13.134, 6.161, 24.408], [-15.106, 4.111, 24.408], [-11.161, 8.211, 24.408], [-13.528, -1.355, 24.408], [-9.583, 2.745, 24.408], [-16.685, 3.656, 26.763], [-12.739, 7.756, 26.763], [-15.106, -1.811, 26.763], [-11.161, 2.289, 26.763], [-14.712, 5.706, 26.763], [-10.767, 9.806, 26.763], [-13.134, 0.239, 26.763], [-9.189, 4.339, 26.763], [-13.923, 2.972, 26.763], [-9.978, 7.072, 26.763], [-12.345, -2.494, 26.763], [-8.4, 1.606, 26.763], [-14.318, -4.544, 26.763], [-10.372, -0.444, 26.763], [-15.896, 0.922, 26.763], [-11.95, 5.022, 26.763]]}, "structure_relaxed_by_DFT": {"cell_angstrom": [[-3.156, 10.933, 0.0], [-7.89, -8.2, 0.0], [0.0, 0.0, 32.263]], "elements": ["Ti", "Ti", "Ti", "Ti", "Ti", "Ti", "Ti", "Ti", "Ti", "Ti", "Ti", "Ti", "Ti", "C", "C", "C", "C", "C", "C", "C", "C", "C", "C", "C", "C", "C", "Ti", "Ti", "Ti", "Ti", "Ti", "Ti", "Ti", "Ti", "Ti", "Ti", "Ti", "Ti", "Ti", "Sn", "Sn", "Sn", "Sn", "Sn", "Sn", "Sn", "Sn", "Sn", "Sn", "Sn", "Sn", "Sn", "Ti", "Ti", "Ti", "Ti", "Ti", "Ti", "Ti", "Ti", "Ti", "Ti", "Ti", "Ti", "Ti", "C", "C", "C", "C", "C", "C", "C", "C", "C", "C", "C", "C", "C", "Ti", "Ti", "Ti", "Ti", "Ti", "Ti", "Ti", "Ti", "Ti", "Ti", "Ti", "Ti", "Ti", "Sn", "Sn", "Sn", "Sn", "Sn", "Sn", "Sn", "Sn", "Sn", "Sn", "Sn", "Sn", "Sn", "Al", "Al", "Al", "Al", "Al", "Al", "Al", "Al", "Al", "Al", "Al", "Al", "Sc", "Sc", "Sc", "Sc", "Al", "Al", "Al", "Al", "Al", "Al", "Al", "Al", "Al", "Al", "Al", "Al", "Sc", "Sc", "Sc", "Sc", "Al", "Al", "Al", "Al", "Al", "Al", "Al", "Al", "Al", "Al", "Al", "Al", "Sc", "Sc", "Sc", "Sc", "Al", "Al", "Al", "Al", "Al", "Al", "Al", "Al", "Al", "Al", "Al", "Al", "Sc", "Sc", "Sc", "Sc"], "positions_angstrom": [[-9.48, -1.791, 17.066], [-7.86, 0.851, 17.104], [-6.316, 3.644, 17.018], [-4.79, 6.457, 17.103], [-7.941, -4.565, 17.068], [-6.322, -1.841, 17.066], [-4.674, 0.909, 17.103], [-3.146, 3.717, 17.1], [-9.528, 3.564, 17.104], [-4.835, -4.564, 17.1], [-3.204, -1.791, 17.034], [-1.569, 0.908, 17.033], [-3.19, 9.082, 17.04], [-9.465, 0.002, 15.952], [-7.902, 2.703, 15.988], [-6.359, 5.483, 15.992], [-4.782, 8.213, 15.928], [-7.913, -2.735, 15.969], [-6.293, 0.0, 15.97], [-4.722, 2.75, 15.985], [-3.194, 5.506, 15.972], [-6.353, -5.505, 15.977], [-4.769, -2.75, 15.953], [-3.157, 0.018, 15.923], [-1.607, 2.748, 15.954], [-11.061, 2.705, 15.928], [-7.884, -0.91, 14.85], [-6.305, 1.816, 14.868], [-4.755, 4.582, 14.868], [-3.177, 7.295, 14.846], [-6.345, -3.667, 14.853], [-4.752, -0.91, 14.845], [-3.174, 1.849, 14.851], [-1.61, 4.576, 14.852], [-7.925, 4.539, 14.872], [-6.356, 7.275, 14.854], [-1.596, -0.912, 14.829], [-7.908, -6.383, 14.848], [-9.461, 1.81, 14.855], [-9.472, -1.813, 12.526], [-7.886, 0.913, 12.53], [-6.321, 3.647, 12.54], [-4.748, 6.381, 12.528], [-7.91, -4.553, 12.527], [-6.32, -1.832, 12.526], [-4.741, 0.915, 12.526], [-3.173, 3.658, 12.529], [-9.475, 3.642, 12.528], [-4.751, -4.567, 12.53], [-3.171, -1.826, 12.522], [-1.589, 0.918, 12.522], [-3.159, 9.111, 12.522], [-7.89, -0.911, 10.214], [-6.312, 1.822, 10.214], [-4.734, 4.556, 10.214], [-3.156, 7.289, 10.214], [-6.312, -3.644, 10.214], [-4.734, -0.911, 10.214], [-3.156, 1.822, 10.214], [-1.578, 4.556, 10.214], [-7.89, 4.556, 10.214], [-6.312, 7.289, 10.214], [-1.578, -0.911, 10.214], [-7.89, -6.378, 10.214], [-9.468, 1.822, 10.214], [-9.469, 0.0, 9.098], [-7.891, 2.733, 9.098], [-6.312, 5.467, 9.098], [-4.734, 8.2, 9.098], [-7.891, -2.733, 9.098], [-6.312, 0.0, 9.098], [-4.734, 2.733, 9.098], [-3.156, 5.467, 9.098], [-6.312, -5.467, 9.098], [-4.734, -2.733, 9.098], [-3.156, 0.0, 9.098], [-1.578, 2.733, 9.098], [-0.0, 0.0, 9.098], [-9.468, -1.822, 7.999], [-7.89, 0.911, 7.999], [-6.312, 3.644, 7.999], [-4.734, 6.378, 7.999], [-7.89, -4.556, 7.999], [-6.312, -1.822, 7.999], [-4.734, 0.911, 7.999], [-3.156, 3.644, 7.999], [-9.468, 3.644, 7.999], [-4.734, -4.556, 7.999], [-3.156, -1.822, 7.999], [-1.578, 0.911, 7.999], [-3.156, 9.111, 7.999], [-7.885, -0.914, 5.5], [-6.307, 1.819, 5.5], [-4.729, 4.552, 5.5], [-3.151, 7.286, 5.5], [-6.307, -3.648, 5.5], [-4.729, -0.914, 5.5], [-3.151, 1.819, 5.5], [-1.573, 4.552, 5.5], [-7.885, 4.552, 5.5], [-6.307, 7.286, 5.5], [-1.573, -0.914, 5.5], [-7.885, -6.381, 5.5], [-9.463, 1.819, 5.5], [-16.862, 3.609, 19.547], [-12.677, 7.669, 19.418], [-14.831, -1.752, 19.626], [-11.213, 2.371, 19.376], [-14.781, 5.458, 19.602], [-10.826, 9.806, 19.403], [-12.987, 0.246, 19.387], [-9.123, 4.542, 19.573], [-13.924, 2.868, 19.37], [-9.879, 7.148, 19.422], [-12.19, -2.657, 19.581], [-8.569, 1.792, 19.586], [-14.319, -4.545, 19.77], [-10.345, -0.451, 19.683], [-15.842, 0.919, 19.682], [-11.946, 5.02, 19.681], [-8.008, 3.227, 22.02], [-11.93, -0.913, 21.977], [-9.589, 8.673, 21.964], [-13.522, 4.536, 21.99], [-13.877, -2.953, 22.019], [-9.985, 1.171, 21.986], [-15.499, 2.519, 21.975], [-11.525, 6.635, 21.97], [-13.141, -5.71, 22.013], [-9.166, -1.608, 21.977], [-14.665, -0.207, 21.998], [-10.744, 3.895, 21.972], [-8.75, 5.976, 21.968], [-12.725, 1.834, 21.922], [-7.254, 0.472, 21.948], [-11.122, -3.682, 21.964], [-12.729, -4.088, 24.367], [-8.784, 0.012, 24.367], [-14.307, 1.378, 24.367], [-10.362, 5.478, 24.367], [-14.702, -6.138, 24.367], [-10.757, -2.038, 24.367], [-16.28, -0.672, 24.367], [-12.335, 3.428, 24.367], [-15.491, -3.405, 24.367], [-11.546, 0.695, 24.367], [-17.069, 2.062, 24.367], [-13.124, 6.161, 24.367], [-15.096, 4.112, 24.367], [-11.151, 8.211, 24.367], [-13.518, -1.355, 24.367], [-9.573, 2.745, 24.367], [-16.674, 3.656, 26.723], [-12.729, 7.756, 26.723], [-15.096, -1.811, 26.723], [-11.151, 2.289, 26.723], [-14.702, 5.706, 26.723], [-10.757, 9.806, 26.723], [-13.124, 0.239, 26.723], [-9.178, 4.339, 26.723], [-13.913, 2.973, 26.723], [-9.968, 7.072, 26.723], [-12.335, -2.494, 26.723], [-8.39, 1.606, 26.723], [-14.307, -4.544, 26.723], [-10.362, -0.444, 26.723], [-15.885, 0.923, 26.723], [-11.94, 5.023, 26.723]]}, "work_of_adhesion_is_capped": "The calculated work to part is larger than the metal's own work of cohesion, so the work of adhesion is the latter. The work to part is the interface's, and a margin of under about 0.1 J/m² doesn't settle which would break first.", "run_times": ["search of a film's placings with PET-MAD (168 atoms): 92 s on 16 vCPUs (AMD EPYC).", "r²SCAN+rVV10 relaxation of a slab, 5 runs (64 to 168 atoms): 75 to 300 s each on 16 vCPUs (AMD EPYC, Intel Xeon)."]}